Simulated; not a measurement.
{"formula": "U2N3", "space_group": "P-3m1", "property": "optical response and colour of a metal", "method": {"name": "r²SCAN", "program": "dft", "known_error": "In our tests on 21 metals, its reflectance near 633 nm missed the measured one by 4 percentage points in the median, but by 19 to 28 in copper, TiN and AuAl₂, and in an earlier test by 38 in VN."}, "notes": ["The spectrum is that of independent particles, without local fields or spin–orbit coupling. The free electrons' damping isn't calculated, but taken as 0.1 eV. The transitions between bands are smeared by 0.1 eV, and their lifetimes, which would smooth peaks and dips, are left out.", "A reflectance is a flat surface's at normal incidence, and the colour is that of its mirror reflection in daylight. They and ε are means over polarisations. The film is free-standing and has that mean ε, and the sunlight is AM1.5G. The sphere is far smaller than the wavelength, and a value for a range is a mean over photon energy. The dip is the lowest clear local minimum from 390 to 750 nm, and its place is only rough.", "These are the figures of the magnetic order that is given, and can change much with that order. The plasma energy and colour can be far off if the moments are false. Correlation, which makes the electrons of a narrow f band heavier, is left out, so the real plasma energies are probably lower. r²SCAN misplaces the f levels of uranium, so the transitions from or to them are unreliable.", "The lowest plasmon is taken as the first energy at which ε₁ rises through zero with an ε₂ under 2, or under 5 if that zero is sharp. The strongest peak of energy loss can lie far higher. Over 8 eV ε₁ often grazes zero, so the plasmon can be many eV wide, and another zero could have counted. Its energy hasn't been tested against measurement.", "The remaining notes are on the crystal's structure and ground state.", "A real form can lie above another if it is made at high pressure or temperature. DFT can also misrank two forms, as r²SCAN puts rutile above anatase, and hcp Co above bcc.", "A partly filled 5f shell has several states in r²SCAN, and a calculation can end in one that is up to 0.1 eV per atom above the lowest, with another gap and another ranking of the magnetic orders. In our tests, r²SCAN's volumes for metals with moments on uranium ran from 4% too small to 7% too large. In our tests against measurement, r²SCAN bound U₂N₃ too strongly, by 0.12 to 0.15 eV per atom, though it had UN's formation energy right.", "DFT can miss strong correlation in the 5f bands of uranium, so the real states at the Fermi level may be quite different.", "r²SCAN can give a metal moments that are too large, or that the real one lacks, and can choose the wrong order."], "caution": "The crystal's structure or ground state is in some doubt; see the notes after the results.", "values": {"unscreened_plasma_energy_of_free_electrons_eV": 1.23, "least_unscreened_plasma_energy_over_polarisations_eV": 1.16, "polarisation_of_plasmon_and_onset": "along c", "lowest_plasmon_eV": 14.91, "interband_onset_eV": null, "reflectance_percent": {"450 nm": 38, "550 nm": 33, "633 nm": 27, "650 nm": 26}, "permittivity_at_633_nm": {"ε1": 8.4, "ε2": 3.7}, "dip_in_reflectance": {"wavelength_nm": 660, "reflectance_percent": 26}, "interband_ε2": {"0.5 eV": 35, "0.75 eV": 22, "1 eV": 12, "1.25 eV": 9.3, "1.5 eV": 7.9, "2 eV": 3.9, "3 eV": 10, "5 eV": 8.7}, "colour_CIELAB": {"L*": 63, "a*": -3, "b*": -8, "C*": 8}, "sunlight_absorbed_by_an_opaque_piece_percent": 64, "daylight_through_a_10_nm_film_percent": 50, "width_of_hyperbolic_range_eV": 0.0, "absorption_of_a_small_sphere_in_water_um2_per_um3": {"400 to 700 nm": 8.6, "700 to 1350 nm": 8.2}, "mean_interband_ε2_from_800_to_2500_nm": 16}, "structure": {"cell": {"a": 3.713, "c": 5.747}, "sites": [["U", "2d", "1/3", "2/3", 0.2415], ["N", "1a", 0, 0, 0], ["N", "2d", "1/3", "2/3", 0.6478]], "relaxed_in": "r²SCAN", "starting_structure": "a calculated one from the Materials Project"}, "ground_state": {"method": "r²SCAN", "program": "dft", "energy_above_hull_meV_per_atom": 27, "magnetic_order": "ferromagnetic"}, "notes_on_the_results": {"notes": ["The free electrons' plasma energy is 1.23 eV (1.2 across c and 1.4 along c). The plasmon is given for light polarised along c, where the crystal conducts best. That polarisation's ε₁ first rises through zero at 1.02 eV, but with an ε₂ of 15 that is too damped to count as a plasmon. The lowest zero that is sharp, or has little loss, is the plasmon at 14.91 eV.", "Up to 8 eV, the mean ε₂ of the transitions between bands has a local peak of 11 at 2.8 eV. For light polarised along c, the ε₂ of the transitions between bands is already over 1 at 0.3 eV, the lowest energy that is looked at, so no onset is given. A clear window, in which it stays under 1 just above the plasmon, is looked for only where the plasmon lies under 5 eV.", "At 633 nm, depending on the polarisation, it reflects 29% across c and 22% along c, a contrast of 7 points.", "Between 0.5 and 5 eV, a small sphere of it in water absorbs with its most prominent peak at 1.76 eV, where its cross-section for each volume is 9.6 μm² per μm³ and ε is 2.4 + 7.1i for the polarisation that absorbs most. By 5 eV that cross-section has risen further, to 43. The sphere's plasmon needs ε₁ near −3.5 and a small ε₂.", "From 0.66 eV to 1.01 eV, ε₁ is negative for one polarisation and positive for another. But to count as hyperbolic it has to be larger in size than ε₂ in both, and no such range is 0.05 eV wide. Within that stretch it comes nearest at 0.96 eV, where ε is 1.1 + 12i across c and −1.6 + 17i along c.", "The remaining notes are on the crystal's structure and ground state.", "The crystal lies 27 meV per atom above another structure of this formula, a measured one (COD 4124681) in space group Ia-3.", "The ground state's moments on uranium are the spins alone, without the orbital moments that spin–orbit coupling brings. The real moments on uranium, and their order, may be quite different, and in many such metals they vanish."]}, "run_times": {"this_property": ["r²SCAN single point with independent-particle optics (5 atoms, 1,521 k-points, 46 empty bands, k·p interpolation between the k-points, spin-polarised): 55 min on 4 vCPUs (AMD EPYC)."]}}